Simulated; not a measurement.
{"formula": "Ti2VAl2", "space_group": "Amm2", "property": "magnetocrystalline anisotropy and orbital moments", "method": {"name": "r²SCAN with spin–orbit coupling, in the projected form, by second variation, summed by tetrahedra", "program": "dft", "known_error": "On 20 ferromagnetic metals in our tests, given their measured structures and orders, it had the measured easy direction for 16 and the anisotropy constant within a factor of two for 10, but another order can reverse its sign. r²SCAN has no unique form for spins that can tilt. On 60 random magnets with small cells, in the DFT code but with smearing, older PAW data and coarser k-meshes, the spin–orbit part in its multicollinear form, which we trust less, differed from the projected form's by a median of 21%, and had the other sign for 6. In the projected form, second variation came within 10% of self-consistent runs for 56 of the 58 of those that had both."}, "notes": ["The anisotropy is for 0 K, and includes the dipolar energy. We haven't tested the orbital moments against measurements.", "An element's sites are numbered as they come in the structure.", "The remaining notes are on the crystal's structure and ground state.", "r²SCAN can give a metal moments that are too large, or that the real one lacks, and can choose the wrong order."], "structure": {"cell": {"a": 2.68, "b": 4.346, "c": 13.415}, "sites": [["Ti", "2a", 0, 0, 0], ["Ti", "2a", 0, 0, 0.2004], ["V", "2a", 0, 0, 0.3956], ["Al", "2b", 0.5, 0, 0.5903], ["Al", "2b", 0.5, 0, 0.8095]], "relaxed_in": "r²SCAN", "starting_structure": "a calculated one from the Alexandria database"}, "values": {"anisotropy_constant_MJ_per_m3": 0.016, "anisotropy_energy_meV_per_magnetic_atom": 0.0079, "easy_axis": "b", "hard_axis": "a", "direction_is_clear_of_the_k_point_error": true, "orbital_moments_μB": {"spins along b": {"Ti1": -0.006, "Ti2": -0.009, "V": -0.015}, "spins along c": {"Ti1": -0.006, "Ti2": -0.004, "V": -0.014}}}, "ground_state": {"method": "r²SCAN", "program": "dft", "energy_above_hull_meV_per_atom": 84, "magnetic_order": "antiferromagnetic"}, "notes_on_the_results": {"notes": ["In the calculated order, spins are opposed in all of the V–V pairs at 2.68 Å. The real crystal's pattern can be another.", "Spin–orbit coupling is added to the collinear state by second variation. In r²SCAN the spin moments within atomic spheres are Ti1 ±0.49, Ti2 ±0.43, V ±1.40 μB. The magnetic atoms are taken to be those of V.", "The easiest direction is b. Spins along c cost 0.0079 meV per magnetic atom more, and along a, the hardest, 0.0756. The barrier between the first two is K = 0.0163 MJ/m³, to within about 0.0008 from the k-points and how they are summed.", "In meV per magnetic atom, the energy along c less that along b is made of +0.0094 from spin–orbit coupling in second variation with smearing, +0.0005 from removing the smearing and −0.0020 from the dipolar fields between the atoms (without a sample's shape). Half the change in each element's spin–orbit energy is Ti +0.0069, V +0.0021, Al +0.0004. That splits what two elements cause together equally between them, and would add up to the first part if second order were exact.", "Orbital moments are means over a site's atoms, projected on orthogonalised (Löwdin) atomic orbitals, in second variation, and positive where parallel to the atom's spin.", "The dipolar part is summed over the spin density of the run without spin–orbit coupling. It leaves out each atom's field on itself, taking an atom to be all the points that lie nearest to it. With touching spheres as the atoms, it would be −0.0025 meV per magnetic atom, in place of −0.0020.", "In its projected form, r²SCAN sees the spin density only along the direction that is being tested, so a tilt of the spins away from that direction has no exchange field.", "The finest k-mesh has 2,304 points. The directions' energies are summed on it by tetrahedra, which have no smearing but converge more slowly with the k-mesh. The density, the spin and orbital moments and the elements' shares have a Gaussian smearing of 0.1 eV. The PAW data and the cutoff, of 429 eV, are the defaults of the DFT code."]}, "run_times": {"this_property": ["r²SCAN single point (10 atoms, 288 k-points, spin-polarised): 30 s on 4 vCPUs (Intel Xeon).", "NumPy and SciPy, dipolar sum over the spin density: 5 s on 4 vCPUs (Intel Xeon).", "r²SCAN single point with force-theorem magnetic anisotropy, continued from the converged state (10 atoms, 288 k-points, 2,304-point k-mesh for the non-self-consistent bands, spin-polarised): 5.5 min on 4 vCPUs (Intel Xeon).", "Together these used 24 vCPU-minutes."]}}